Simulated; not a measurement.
{"title": "Dissociative adsorption, on bare Al(111): RuCp₂ dissociates at its bond to Cp", "sort": "dissociative adsorption", "process": "Steps of this sort occur in chemical vapour and atomic layer deposition. These molecules and this surface are one of many combinations that were calculated for comparison, and need not be a working process.", "equation": "RuCp₂ → Ru(C₅H₅)* + C₅H₅*", "notation": "A star marks what is bound to the surface. Cp is cyclopentadienyl.", "surface": "bare Al(111)", "molecules": ["RuCp₂, bis(cyclopentadienyl)ruthenium"], "series": [{"series": "on several surfaces: RuCp₂ dissociates at its bond to Cp", "what_changes": "the surface", "here": "bare Al(111)"}, {"series": "on bare Al(111): M(C₅H₅)₂ dissociates at its bond to Cp", "what_changes": "the central atom M", "here": "Ru"}], "method": {"slab": "The slab was cut from the bulk crystal, with 4 atomic layers. The lowest 2 are held at the bulk's places. The cell has r²SCAN+rVV10's own lattice constants. For this record DFT relaxed all but the 32 held atoms of the slab's 64 (Al₆₄), in a periodic cell of 11.28 by 11.28 Å at 120° (1.10 nm²) that is 27.5 Å high.", "dft": "Plane-wave PAW DFT in our DFT code, with a cutoff of 510 eV (around which the plane waves fade out), a 3×3 mesh of k-points centred on Γ, Gaussian smearing of 0.2 eV and a dipole correction. Each gas is one molecule in a box, at the same cutoff. Structures were converged on r²SCAN+rVV10's own forces, to 0.03 eV/Å unless a doubt says otherwise, by our optimiser, in which a learned potential only chooses the next point. Each energy is then a single point with a search for lower electronic states, magnetic ones included. The values in rev-vdW-DF2 and RPBE are such single points on r²SCAN+rVV10's structures, and not those methods' own minima or saddles. RPBE has no dispersion term, so can put a state that dispersion binds, as it does a large adsorbed molecule, far too high.", "search": "Paths were searched with the potential PET-MAD (PET-MAD-S 1.6, learned from r²SCAN without spin), with D3(BJ) added. From 4 choices of reacting atoms it relaxed 224 poses with the bonds half made, tried to climb from 33 of them to saddles, and drove the bonds from 20 other starts, and found 14 paths, repeats included. The choices were of these sorts: over one Al atom; with the molecule's Ru brought to an Al atom bonded to nine Al, and its C to an Al atom bonded to nine Al. A second learned potential made 183 further searches for saddles and relaxed 200 poses of the adsorbed gas. 9 of the lowest paths were then tried in DFT. The record gives one that runs downhill from the gas if there is one, and otherwise the lowest, preferring those without side reactions. Each saddle has a negative curvature in DFT, and was followed down on both sides. A lower path, or another reaction altogether, may exist. Any barrier between the gas and the path's start wasn't searched for in DFT.", "zero_point_terms": "They are harmonic, from the vibrations of 13 atoms at and around the reacting bonds, with all the others held. Each is for r²SCAN+rVV10's own states, and needn't suit a method whose value is between others. None is given for a value whose free molecule isn't wholly among those atoms.", "warnings": "The optimiser's points go through the program's interface for dynamics, which can warn of a trajectory's energy whenever the search jumps to an unrelated structure. A real change of electronic state at a given structure shows against its single point, and is then listed as a doubt."}, "known_errors": ["This sort of step missed our check against measurements. Against 10 barriers from the gas to the dissociation of H₂, CH₄ and NH₃ on elemental metals, derived from experiments, r²SCAN+rVV10 was off by 0.34 eV on average (55% of their mean size), and too low in 9. Of 24 differences over 0.3 eV between those cases, r²SCAN+rVV10 had the right sign in 24, and was off by 0.26 eV (35%) on average. Most of the references are for a rigid face, where ours relaxes. That of H₂ on Ru is on the way in from the gas, where ours is a later saddle. No precursor was checked.", "In 97 random steps of this kind, searched with one potential, a second search with twice the tries found a path more than 0.1 eV lower, or one with no barrier, in 16, where barriers averaged 0.9 eV. Three slower ones hadn't ended, and neither search can find a mechanism that wasn't among its routes.", "On our structures, mostly of non-metals, VASP's single points repeated 133 of r²SCAN+rVV10's barriers to 0.008 eV on average (1% of their mean size), and 159 reaction energies to 0.012 eV (1%). A finer k-mesh moved such values by under 0.01 eV on average (under 1%), and by 0.17 eV at most.", "Energies are electronic ones, extrapolated to no smearing, with no zero-point, thermal or entropy terms and no spin–orbit coupling. They hold for this slab and coverage, and the slab's size wasn't varied for this case."], "doubts": ["Some of these results are doubtful; see the notes after them."], "reacting_bonds": {"site_and_mechanism": "with the molecule's Ru brought to an Al atom bonded to nine Al, and its C to an Al atom bonded to nine Al (as the search began, since a pair that it drew together doesn't meet on the path)", "bonds_to_break": ["Ru65–C66", "Ru65–C67", "Ru65–C68", "Ru65–C69", "Ru65–C70"], "pairs_that_the_search_drew_together": ["Ru65–Al51", "C66–Al52"]}, "outcome": "Three saddles were found on the path.", "values": [{"quantity": "barrier"}, {"quantity": "saddle's energy from the gas"}, {"quantity": "reverse barrier"}, {"quantity": "largest rise"}, {"quantity": "adsorption energy", "definition": "The energy of the adsorbed complex less that of the reactants apart. It's negative where the gas binds, before it reacts. Only places near the reacting sites were searched.", "eV": {"r²SCAN+rVV10": -0.55, "rev-vdW-DF2": -0.53, "RPBE": 0.16}, "agreement": "The slab's 2 methods with dispersion agree on the sign, and span 0.02 eV, or 4% of r²SCAN+rVV10's value. RPBE, without dispersion, has the opposite sign to r²SCAN+rVV10."}, {"quantity": "reaction energy", "definition": "The energy of the path's end less that of the reactants apart. It's negative where the step releases energy. The product is the minimum in which this path ends, and may not be the lowest.", "eV": {"r²SCAN+rVV10": -1.37, "rev-vdW-DF2": -1.58, "RPBE": 0.04}, "agreement": "The slab's 2 methods with dispersion agree on the sign, and span 0.21 eV, or 15% of r²SCAN+rVV10's value. RPBE, without dispersion, has the opposite sign to r²SCAN+rVV10."}, {"quantity": "reaction energy to the lowest product found", "definition": "The same equation's energy, to the lowest product of a separate search over sites and conformers, which a learned potential proposed and DFT relaxed. No path to that product was calculated. This case's series take this value. Its route or site, before it relaxed: with the molecule's Ru brought to an Al atom bonded to nine Al, and its C to an Al atom bonded to nine Al. In it C76 is bonded to H81, C80 and C77; C77 is bonded to H82, C78 and C76; C78 is bonded to H83, C77 and C79; C79 is bonded to H84, C78, C80 and Al49; C80 is bonded to H85, C76 and C79.", "eV": {"r²SCAN+rVV10": -1.66, "rev-vdW-DF2": -1.81, "RPBE": -0.21}, "agreement": "The slab's 2 methods with dispersion agree on the sign, and span 0.15 eV, or 9% of r²SCAN+rVV10's value. RPBE, without dispersion, has the same sign as r²SCAN+rVV10."}], "states": {"about": "All of these are r²SCAN+rVV10's, unless a key names another method. An atom's number is its place in the cell, and a bonded neighbour is any atom within about 1.3 times the sum of the covalent radii, which at a saddle can be a mere contact. Energies count from the surface before the step, with any arriving gas far away. An imaginary wavenumber is from DFT's curvature along a direction that the optimiser's model gave, so its size is a lower limit. Bader's charges are left out where their basins were doubtful, and on a slab with covalent bonds between like atoms, where their signs can mislead. Löwdin's are on another scale, and are too positive by the electrons that their orbitals miss, as their mean shows. Where a molecule has no bound empty level, its LUMO is a state of its box. The dipole is the whole cell's, and is positive where its positive end is on top.", "in_order": [{"state": "the surface before the step", "is": "a minimum", "bonded_neighbours_Å": {"Al51": "9 Al at 2.82 to 2.83", "Al52": "9 Al at 2.82 to 2.83"}, "loewdin_charges_e": {"Al51": 0.05, "Al52": 0.05, "mean of all atoms": 0.05}, "work_function_eV": 4.14, "dipole_e_Å": 0.0}, {"state": "the arriving gas", "is": "a molecule of RuC₁₀H₁₀", "lengths_Å": {"Ru65–C66": 2.18, "Ru65–C67": 2.18, "Ru65–C68": 2.18, "Ru65–C69": 2.18, "Ru65–C70": 2.18}, "bonded_neighbours_Å": {"Ru65": "10 C at 2.18 to 2.18", "C66": "H71 1.08, C67 1.43, C70 1.43, Ru65 2.18", "C67": "H72 1.08, C68 1.43, C66 1.43, Ru65 2.18", "C68": "H73 1.08, C67 1.43, C69 1.43, Ru65 2.18", "C69": "H74 1.08, C70 1.43, C68 1.43, Ru65 2.18", "C70": "H75 1.08, C69 1.43, C66 1.43, Ru65 2.18"}, "bader_charges_e": {"Ru65": 0.66, "C66": -0.11, "C67": -0.11, "C68": -0.11, "C69": -0.11, "C70": -0.11}, "loewdin_charges_e": {"Ru65": 0.64, "C66": -0.19, "C67": -0.19, "C68": -0.19, "C69": -0.19, "C70": -0.19, "mean of all atoms": 0.04}, "homo_lumo_gap_eV": {"r²SCAN+rVV10": 4.28}}, {"state": "the adsorbed complex", "is": "a minimum off the path, the lowest that was found with the gas whole, which may lie at another site", "energy_eV": -0.55, "lengths_Å": {"Ru65–C66": 2.18, "Ru65–C67": 2.18, "Ru65–C68": 2.18, "Ru65–C69": 2.18, "Ru65–C70": 2.18, "C66–Al62": 3.43, "C68–Al51": 3.48}, "bonded_neighbours_Å": {"Al51": "9 Al at 2.82 to 2.83", "Al62": "9 Al at 2.82 to 2.83", "Ru65": "10 C at 2.18 to 2.18", "C66": "H71 1.08, C70 1.43, C67 1.43, Ru65 2.18", "C67": "H72 1.08, C68 1.43, C66 1.43, Ru65 2.18", "C68": "H73 1.08, C67 1.43, C69 1.43, Ru65 2.18", "C69": "H74 1.08, C70 1.43, C68 1.43, Ru65 2.18", "C70": "H75 1.08, C69 1.43, C66 1.43, Ru65 2.18"}, "loewdin_charges_e": {"Al51": 0.07, "Al62": 0.07, "Ru65": 0.65, "C66": -0.2, "C67": -0.2, "C68": -0.2, "C69": -0.2, "C70": -0.2, "mean of all atoms": 0.05}, "work_function_eV": 3.74, "dipole_e_Å": 0.24}, {"state": "the path's start", "is": "a minimum", "energy_eV": 0.02, "lengths_Å": {"Ru65–C66": 2.25, "Ru65–C67": 2.26, "Ru65–C68": 2.26, "Ru65–C69": 2.27, "Ru65–C70": 2.25, "Ru65–Al51": 2.5, "C66–Al52": 3.15}, "other_bonds_since_the_reactants": "Al51–C76, Al51–H81, Al52–Ru65 and Al63–Ru65 formed, and Ru65–C77, Ru65–C78, Ru65–C79 and Ru65–C80 parted"}, {"state": "saddle 1", "is": "a saddle", "energy_eV": 0.68, "lengths_Å": {"Ru65–C66": 2.81, "Ru65–C67": 2.35, "Ru65–C68": 2.24, "Ru65–C69": 2.6, "Ru65–C70": 2.96, "Ru65–Al51": 2.49, "C66–Al52": 3.78}, "imaginary_wavenumber_per_cm": 154, "bonded_neighbours_Å": {"Al51": "H81 2.00, C76 2.40, Ru65 2.49, 9 Al at 2.81 to 2.99", "Al52": "Ru65 2.39, 8 Al at 2.68 to 2.97", "Ru65": "C76 2.20, C68 2.24, C67 2.35, Al52 2.39, Al63 2.39, Al51 2.49, Al64 3.08", "C66": "H71 1.09, C70 1.44, C67 1.45, Al64 2.36", "C67": "H72 1.08, C68 1.41, C66 1.45, Ru65 2.35", "C68": "H73 1.08, C67 1.41, C69 1.44, Ru65 2.24", "C69": "H74 1.08, C70 1.39, C68 1.44", "C70": "H75 1.08, C69 1.39, C66 1.44"}, "loewdin_charges_e": {"Al51": 0.18, "Al52": 0.03, "Ru65": 0.41, "C66": -0.25, "C67": -0.18, "C68": -0.18, "C69": -0.17, "C70": -0.12, "mean of all atoms": 0.05}, "work_function_eV": 3.88, "dipole_e_Å": 0.15, "other_bonds_since_the_reactants": "Al51–C76, Al51–H81, Al52–Ru65, Al63–Ru65, Al64–Ru65 and Al64–C66 formed, and Ru65–C77, Ru65–C78, Ru65–C79 and Ru65–C80 parted"}, {"state": "intermediate 1", "is": "a minimum", "energy_eV": 0.13, "lengths_Å": {"Ru65–C66": 3.51, "Ru65–C67": 2.54, "Ru65–C68": 2.43, "Ru65–C69": 3.38, "Ru65–C70": 3.93, "Ru65–Al51": 2.45, "C66–Al52": 4.45}, "other_bonds_since_the_reactants": "Al51–C76, Al52–Ru65, Al63–Ru65, Al64–Ru65, Al64–C66 and Al64–C67 formed, and Al36–Al64, Al47–Al64, Al48–Al64, Ru65–C77, Ru65–C78 and Ru65–C79 parted"}, {"state": "saddle 2", "is": "a saddle", "energy_eV": 0.17, "lengths_Å": {"Ru65–C66": 3.48, "Ru65–C67": 2.52, "Ru65–C68": 2.7, "Ru65–C69": 3.69, "Ru65–C70": 4.08, "Ru65–Al51": 2.45, "C66–Al52": 4.42}, "imaginary_wavenumber_per_cm": 52, "bonded_neighbours_Å": {"Al51": "Ru65 2.45, 9 Al at 2.83 to 2.95", "Al52": "Ru65 2.33, 8 Al at 2.68 to 2.95", "Ru65": "C76 2.27, C67 2.52, Al52 2.33, Al63 2.34, Al51 2.45, Al64 2.67", "C66": "H71 1.08, C70 1.43, C67 1.46, Al64 2.15", "C67": "H72 1.08, C68 1.41, C66 1.46, Ru65 2.52", "C68": "H73 1.08, C67 1.41, C69 1.42", "C69": "H74 1.08, C70 1.39, C68 1.42", "C70": "H75 1.08, C69 1.39, C66 1.43"}, "loewdin_charges_e": {"Al51": 0.15, "Al52": 0.05, "Ru65": 0.28, "C66": -0.3, "C67": -0.18, "C68": -0.16, "C69": -0.17, "C70": -0.13, "mean of all atoms": 0.05}, "work_function_eV": 4.23, "dipole_e_Å": -0.08, "other_bonds_since_the_reactants": "Al52–Ru65, Al63–Ru65, Al64–Ru65 and Al64–C66 formed, and Al36–Al64, Al47–Al64, Al48–Al64, Ru65–C77, Ru65–C78, Ru65–C79 and Ru65–C80 parted"}, {"state": "intermediate 2", "is": "a minimum", "energy_eV": 0.14, "lengths_Å": {"Ru65–C66": 3.37, "Ru65–C67": 2.45, "Ru65–C68": 2.93, "Ru65–C69": 3.92, "Ru65–C70": 4.16, "Ru65–Al51": 2.45, "C66–Al52": 4.36}, "other_bonds_since_the_reactants": "Al52–Ru65, Al63–Ru65, Al64–Ru65 and Al64–C66 formed, and Al36–Al64, Al47–Al64, Al48–Al64, Ru65–C77, Ru65–C78, Ru65–C79 and Ru65–C80 parted"}, {"state": "saddle 3", "is": "a saddle", "energy_eV": 0.16, "lengths_Å": {"Ru65–C66": 3.7, "Ru65–C67": 2.73, "Ru65–C68": 3.2, "Ru65–C69": 4.26, "Ru65–C70": 4.52, "Ru65–Al51": 2.43, "C66–Al52": 4.5}, "imaginary_wavenumber_per_cm": 39, "bonded_neighbours_Å": {"Al51": "Ru65 2.43, 9 Al at 2.84 to 2.93", "Al52": "Ru65 2.34, 8 Al at 2.67 to 2.97", "Ru65": "C76 2.23, Al52 2.34, Al63 2.35, Al51 2.43, Al64 2.71", "C66": "H71 1.08, C70 1.43, C67 1.45, Al64 2.19", "C67": "H72 1.08, C68 1.40, C66 1.45, Al64 2.50", "C68": "H73 1.08, C67 1.40, C69 1.41", "C69": "H74 1.08, C70 1.40, C68 1.41", "C70": "H75 1.08, C69 1.40, C66 1.43"}, "loewdin_charges_e": {"Al51": 0.14, "Al52": 0.03, "Ru65": 0.29, "C66": -0.28, "C67": -0.2, "C68": -0.15, "C69": -0.17, "C70": -0.14, "mean of all atoms": 0.05}, "work_function_eV": 4.2, "dipole_e_Å": -0.06, "other_bonds_since_the_reactants": "Al52–Ru65, Al63–Ru65, Al64–Ru65, Al64–C66 and Al64–C67 formed, and Al36–Al64, Al47–Al64, Al48–Al64, Ru65–C77, Ru65–C78 and Ru65–C79 parted"}, {"state": "the path's end", "is": "a minimum", "energy_eV": -1.37, "lengths_Å": {"Ru65–C66": 5.1, "Ru65–C67": 3.82, "Ru65–C68": 4.13, "Ru65–C69": 5.39, "Ru65–C70": 5.88, "Ru65–Al51": 2.48, "C66–Al52": 5.54}, "bonded_neighbours_Å": {"Al51": "Ru65 2.48, 9 Al at 2.81 to 2.97", "Al52": "Ru65 2.38, 8 Al at 2.66 to 2.98", "Ru65": "C79 2.26, C76 2.26, C80 2.26, C78 2.27, C77 2.28, Al52 2.38, Al63 2.41, Al51 2.48, Al64 2.62", "C66": "H71 1.08, C70 1.39, C67 1.43", "C67": "H72 1.09, C66 1.43, C68 1.45, Al64 2.16", "C68": "H73 1.08, C69 1.38, C67 1.45", "C69": "H74 1.08, C68 1.38, C70 1.43", "C70": "H75 1.08, C66 1.39, C69 1.43"}, "loewdin_charges_e": {"Al51": 0.07, "Al52": -0.01, "Ru65": 0.38, "C66": -0.13, "C67": -0.31, "C68": -0.16, "C69": -0.16, "C70": -0.18, "mean of all atoms": 0.05}, "work_function_eV": 3.72, "dipole_e_Å": 0.23, "other_bonds_since_the_reactants": "Al52–Ru65, Al63–Ru65, Al64–Ru65 and Al64–C67 formed, and Al36–Al64, Al47–Al64, Al48–Al64 and Al61–Al64 parted"}]}, "structures": {"about": "Positions in Å of the reacting groups and the atoms that hold them, with the vacuum along +z. The slab is periodic in its plane, so two bonded atoms may be printed a cell apart. The minima and saddles are r²SCAN+rVV10's.", "the path's start": "Al51 2.79 1.64 13.02; Al52 1.44 4.14 13.04; Al63 -0.05 1.57 13.03; Al64 -1.47 4.11 12.76; Ru65 1.36 2.46 14.90; C66 0.08 4.02 15.87; C67 1.25 3.86 16.67; C68 1.24 2.53 17.16; C69 0.09 1.86 16.67; C70 -0.64 2.79 15.88; H71 -0.26 4.95 15.42; H72 1.99 4.61 16.87; H73 2.02 2.08 17.76; H74 -0.19 0.84 16.88; H75 -1.60 2.62 15.42; C76 3.23 1.37 15.39; C77 2.98 0.15 16.20; C78 3.70 0.23 17.36; C79 4.43 1.48 17.37; C80 4.16 2.17 16.23; H81 3.89 1.00 14.57; H82 2.36 -0.67 15.88; H83 3.73 -0.51 18.14; H84 5.09 1.81 18.17; H85 4.58 3.12 15.93", "saddle 1": "Al51 2.72 1.71 13.07; Al52 1.52 4.25 12.94; Al63 -0.11 1.45 12.88; Al64 -1.33 4.00 13.15; Ru65 1.01 2.63 14.63; C66 -1.24 4.07 15.51; C67 0.11 4.33 15.98; C68 0.52 3.21 16.74; C69 -0.53 2.23 16.69; C70 -1.61 2.77 16.00; H71 -1.96 4.88 15.38; H72 0.60 5.29 15.94; H73 1.41 3.16 17.34; H74 -0.49 1.26 17.15; H75 -2.56 2.29 15.83; C76 2.75 1.59 15.46; C77 2.25 0.58 16.43; C78 2.73 0.88 17.66; C79 3.57 2.05 17.57; C80 3.59 2.49 16.29; H81 3.46 1.02 14.79; H82 1.63 -0.26 16.15; H83 2.53 0.33 18.57; H84 4.08 2.51 18.41; H85 4.15 3.33 15.89", "saddle 2": "Al51 2.77 1.66 13.06; Al52 1.50 4.26 12.90; Al63 -0.14 1.47 12.88; Al64 -1.13 3.98 13.79; Ru65 1.06 2.64 14.51; C66 -1.80 4.09 15.83; C67 -0.57 3.45 16.25; C68 -0.82 2.07 16.36; C69 -2.19 1.84 16.06; C70 -2.79 3.06 15.78; H71 -2.03 5.14 16.01; H72 0.29 3.99 16.64; H73 -0.12 1.34 16.72; H74 -2.68 0.87 16.08; H75 -3.85 3.21 15.59; C76 2.93 1.98 15.63; C77 2.42 1.01 16.58; C78 2.11 1.67 17.76; C79 2.40 3.05 17.60; C80 2.89 3.27 16.31; H81 3.83 1.72 15.07; H82 2.35 -0.05 16.39; H83 1.67 1.22 18.64; H84 2.23 3.82 18.34; H85 3.31 4.19 15.93", "saddle 3": "Al51 2.76 1.67 12.99; Al52 1.50 4.28 12.92; Al63 -0.13 1.47 12.91; Al64 -1.13 3.96 13.81; Ru65 1.13 2.62 14.52; C66 -1.93 4.26 15.82; C67 -0.87 3.35 16.23; C68 -1.44 2.07 16.35; C69 -2.81 2.15 16.06; C70 -3.13 3.48 15.78; H71 -1.90 5.33 15.96; H72 0.09 3.68 16.57; H73 -0.90 1.17 16.62; H74 -3.51 1.33 16.08; H75 -4.12 3.88 15.60; C76 2.85 1.86 15.72; C77 1.98 1.06 16.54; C78 1.58 1.84 17.63; C79 2.14 3.13 17.49; C80 2.89 3.17 16.31; H81 3.70 1.43 15.20; H82 1.77 0.01 16.39; H83 0.91 1.53 18.42; H84 1.98 3.96 18.16; H85 3.53 3.98 15.99"}, "notes_on_the_results": {"doubts": ["The path's start lies 0.57 eV above the adsorbed complex. No path up to it was converged, so a higher saddle may lie there. Or a much easier way may start from that complex.", "The path starts where Ru65–C77, Ru65–C78, Ru65–C79 and Ru65–C80 parted already. No path up to there was converged, so a higher saddle may come first."]}, "run_times": ["search for the step's paths with the learned potential PET-MAD and D3(BJ) (85 atoms): 6,592 s on 16 vCPUs (AMD EPYC).", "first guesses at the step's saddles with the learned potential PET-MAD and D3(BJ) (85 atoms): 259 s on 16 vCPUs (Intel Xeon).", "searches for saddles and their ends with a learned potential, and not DFT, 3 runs (85 atoms): 30 to 866 s each on one shared H100.", "turning groups about their bonds, with no energies: 2 s on 4 vCPUs (Intel Xeon).", "relaxations with a learned potential, and not DFT, 2 runs (85 atoms): 26 to 33 s each on one shared H100.", "checks of the proposed structures with the learned potential PET-MAD and D3(BJ), 2 runs (85 atoms): 19 to 189 s each on 8 vCPUs (Intel Xeon).", "r²SCAN+rVV10 relaxation in our DFT code, with the learned potential PET-MAD choosing the steps, 9 runs (64 to 85 atoms): 28 to 410 s each on 16 vCPUs (AMD EPYC, Intel Xeon, Intel Xeon 6975P-C).", "r²SCAN+rVV10 single point in our DFT code, with a search for lower electronic states, 21 runs (64 to 85 atoms): 118 to 817 s each on 16 vCPUs (AMD EPYC, AMD EPYC 9755, Intel Xeon, Intel Xeon 6975P-C).", "r²SCAN+rVV10 relaxation of a molecule in our DFT code, with the learned potential PET-MAD choosing the steps (21 atoms): 40 s on 8 vCPUs (AMD EPYC).", "r²SCAN+rVV10 single point of a molecule in our DFT code, with a search for lower electronic states (21 atoms): 50 s on 8 vCPUs (AMD EPYC).", "r²SCAN+rVV10 search for saddles and their ends in our DFT code, with the learned potential PET-MAD choosing the steps, 2 runs (85 atoms): 19,903 to 31,732 s each on 16 vCPUs (Intel Xeon, Intel Xeon 6975P-C).", "search for the lowest product with the learned potential PET-MAD and D3(BJ) (85 atoms): 558 s on 16 vCPUs (AMD EPYC).", "rev-vdW-DF2 single point in our DFT code, with a search for lower electronic states, 2 runs (64 to 85 atoms): 114 to 385 s each on 16 vCPUs (AMD EPYC, Intel Xeon).", "RPBE single point in our DFT code, with a search for lower electronic states, 2 runs (64 to 85 atoms): 91 to 111 s each on 16 vCPUs (AMD EPYC, Intel Xeon).", "rev-vdW-DF2 single point of a molecule in our DFT code, with a search for lower electronic states (21 atoms): 38 s on 8 vCPUs (AMD EPYC).", "RPBE single point of a molecule in our DFT code, with a search for lower electronic states (21 atoms): 23 s on 8 vCPUs (AMD EPYC).", "rev-vdW-DF2 single points on 5 structures in our DFT code, with a search for lower electronic states (85 atoms): 602 s on 16 vCPUs (AMD EPYC).", "RPBE single points on 5 structures in our DFT code, with a search for lower electronic states (85 atoms): 457 s on 16 vCPUs (AMD EPYC).", "r²SCAN+rVV10 force constants by finite differences in our DFT code, 6 runs (64 to 85 atoms): 150 to 1,603 s each on 16 vCPUs (AMD EPYC, Intel Xeon).", "r²SCAN+rVV10 force constants by finite differences in our DFT code (21 atoms): 530 s on 8 vCPUs (AMD EPYC)."]}